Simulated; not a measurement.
{"formula": "C12H8Cl2N2Pb", "space_group": "C2/c", "property": "lattice thermal conductivity", "of": {"temperature_K": 300}, "method": {"name": "the phonons' Boltzmann equation by relaxation times, with three-phonon and isotope scattering, and wave-like tunnelling between branches, on forces from r²SCAN+rVV10", "program": "The DFT code and phono3py 4.13, with our own scripts for the force constants", "known_error": "In our tests near 300 K, some in PBEsol, crystals that were too anharmonic for this method or had imaginary modes came out at 0.3 to 4 times the measured value."}, "notes": ["Hydrogen's zero-point motion is large, and its effect on the force constants is left out. An element's sites are numbered in the order in which the structure lists them.", "Wavevectors q are in the reciprocal axes of the conventional cell.", "The vibrations are calculated without spin–orbit coupling, which can shift them with such heavy atoms.", "The remaining notes are on the crystal's structure and ground state.", "Without spin–orbit coupling, the gap in r²SCAN+rVV10 of a halide of Tl or Pb is typically about 10% too narrow."], "caution": "Some of these results are doubtful; see the notes after them.", "values": {"conductivity_W_per_m_K": null}, "structure": {"cell": {"a": 15.591, "b": 10.128, "c": 8.1, "beta": 103.99}, "sites": [["N", "8f", 0.0718, 0.245, 0.3884], ["H", "8f", 0.0676, 0.2061, 0.8685], ["H", "8f", 0.1652, 0.341, 0.5698], ["H", "8f", 0.1838, 0.0828, 0.0695], ["H", "8f", 0.2427, 0.1344, 0.6938], ["Pb", "4e", 0, 0.4532, 0.25], ["C", "8f", 0.037, 0.1145, 0.8145], ["C", "8f", 0.0382, 0.1285, 0.3205], ["C", "8f", 0.0763, 0.0064, 0.3851], ["C", "8f", 0.1421, 0.2448, 0.5187], ["C", "8f", 0.1524, 0.0095, 0.52], ["C", "8f", 0.1851, 0.1289, 0.5878], ["Cl", "8f", 0.1253, 0.4118, 0.048]], "relaxed_in": "r²SCAN+rVV10", "starting_structure": "a measured one from the Crystallography Open Database"}, "ground_state": {"method": "r²SCAN+rVV10", "program": "dft", "energy_above_hull_meV_per_atom": 183, "magnetic_order": "none"}, "notes_on_the_results": {"notes": ["The conductivity isn't settled, since the fitted force constants give imaginary phonons, among them one of 21i cm⁻¹ at q = (0, 1/2, 0) (in the Brillouin zone of C2/c), with 66% of its kinetic energy on C (17% on C1 and 15% on C5) and 17% on Cl, so the crystal may be unstable at 0 K in this method, though the error from the fit or the k-points can be as large in a soft mode.", "With the imaginary modes simply left out, phono3py gives 14 W/(m K) at 300 K, as a mean over directions, with principal values from 0.34 to 23. That is by relaxation times and tunnelling, and without four-phonon scattering. It may be far off, and counts as no value. In our test in DFT, five real crystals with modes of up to 110i cm⁻¹ came out at 0.3 to 1.9 times their measured conductivities.", "Its harmonic spectrum, by frozen waves, leaves it unsettled whether any mode is imaginary. The lowest came out at 14i cm⁻¹ at q = (0, 1/2, 0)."]}, "run_times": {"this_property": ["Drawing of randomly displaced supercells: 7 s on 4 vCPUs (AMD EPYC).", "r²SCAN+rVV10 single point, 74 runs: from 12 s (200 atoms, 2 k-points) to 78 s (250 atoms, 4 k-points) on 16 vCPUs, summing to 38 min.", "r²SCAN DFPT permittivity and Born charges with their ground state (50 atoms, 30 k-points, further k-points of its own for the field's response): 20 s on 16 vCPUs (AMD EPYC).", "phono3py, harmonic phonons, after a fit of force constants to given forces (50 atoms, 90 q-points): 18 min on 16 vCPUs (AMD EPYC).", "phono3py, phonon Boltzmann transport by relaxation times with three-phonon scattering, after a fit of force constants to given forces (50 atoms, 90 q-points): 24 min on 16 vCPUs (AMD EPYC).", "Together these used 21 vCPU-hours."]}}